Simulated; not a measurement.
{"what": "Modifying a surface, as before an etch: added HF, on fluorinated bixbyite In₂O₃(111), with 3.4 bridging F per nm²", "coverage": "2 HF molecules in the cell, which is 1.1 per nm², or 2 for each (1×1) cell of the unreconstructed face", "series": "The coverage changes, through 1, 2, 4, 6 and 8 in the cell.", "method": "Plane-wave PAW DFT in our DFT code, with a smooth cutoff centred on 570 eV, a Γ-centred 2×2 mesh, a dipole correction, and Gaussian smearing of 0.02 eV, extrapolated to zero. Slabs and gases were relaxed in r²SCAN+rVV10. RPBE, rev-vdW-DF2 and HSE06 are single points on the r²SCAN+rVV10 structures and lattice, and of those only rev-vdW-DF2 has dispersion. The cell keeps the untreated lattice, so a modified layer can be strained. Energies have no zero-point, thermal or spin–orbit terms, and none is a barrier. Each slab's energy had a search for lower electronic states, spin-polarised ones included (a lighter one in HSE06). Each gas is the lowest of a few shapes, in each functional's own lowest spin, which needn't be the measured ground state.", "starting_surface": "In₄₈F₁₂O₆₆, over 177.7 Å². The slab was cut from the bulk crystal, with 3 trilayers, of which the lowest is held. Some of the top layer's O were each exchanged for two F, at places that were sought with the learned potential PET-MAD and ranked in r²SCAN+rVV10. Its back has the same ending, which is held too.", "search": "Basin hopping with short anneals, on the learned potentials PET-MAD-XS and PET-MAD-S (1.6), which have no spin, tried 4,137 structures, with the added atoms on the surface, in its bonds and beneath it. From the lowest, 200 more were tried on another learned potential. The surface's own atoms could move, but none was added or lost. A structure didn't count if a molecule had come off (but for a hydride that hydrogen bonds hold), if two like added atoms had bonded, if one lay among the held atoms, or if it stood over 6 Å above the starting top. DFT calculated 20 of them and relaxed 18, with PET-MAD-S choosing the optimiser's steps. The lowest in this cell needn't be the real surface's form, nor one that it can reach.", "known_errors": "This surface's values haven't been checked against measurements. On elemental metals, r²SCAN+rVV10 overbound 14 measured adatoms by a mean 12% of their bonds (0.41 eV), and RPBE erred by 5%. Against nine measured enthalpies of reactions among main-group gases, the bare electronic energies were off by a mean 2% (0.16 eV) in r²SCAN+rVV10, 8% in RPBE, 5% in rev-vdW-DF2 and 2% in HSE06. Against four of tungsten's fluorides, which also lack spin–orbit coupling, r²SCAN+rVV10 overbound by a mean 7% (0.9 eV). Removal energies haven't been checked against measurements, and aren't etch rates. They can jump by several eV between coverages, with how well the hole heals. Of about 1,600 whose remaining atoms another calculation also reached, a fifth were over 10% lower with the rest in its lowest known form. RPBE's removal energies can be far below the others'. In one test each on Si, TiN and HfO₂, relaxing the slabs in RPBE at its own volume raised them by 1, 5 and 19% (up to 0.65 eV), which closed under a fifth of that difference. A second search, twice as hard and from another seed, ended over 0.05 eV a cell above or below the first in 3 of 78 plain overlayers, and in 33 of 76 rebuilt layers. Those 33 differed by a median 3% of the mean reaction energy (0.04 eV), and four by over 10%. On the same structures and one k-point, VASP differed from our DFT code by a mean 0.7% in both 173 reaction energies (0.01 eV) and 100 removal energies (0.03 eV). Lower structures can still have been missed. A rebuilt layer's shift of levels depends on the structure that its search ended in, which all the methods share. In 76 such layers a second search moved it by a mean 22% (0.24 eV) in r²SCAN+rVV10, and by up to 2 eV, with a change of sign. It moved 78 plain overlayers' shifts by a mean 4%, and seven of those by 0.05 to 0.5 eV.", "lowest_structure_in_r²SCAN+rVV10": "Back bonds broken in the cell: 4 (2 of them to the starting surface's bridging OH, NHₓ or F). Added atoms that lie beneath a neighbour, other than H on N, O or a halogen: 0. Still whole: 0 of the 2 HF. New bonds among the surface's own atoms: 2 In–F.", "reaction_energies_eV (negative is downhill)": [{"reaction": "HF(g) → HF(surface, split or whole)", "mean_from_the_starting_surface": {"r²SCAN+rVV10": -1.32, "RPBE": -0.55, "rev-vdW-DF2": -0.99, "HSE06": -1.0}, "methods_on_its_sign": "they agree", "mean_from_1_to_2_in_the_cell": {"r²SCAN+rVV10": -1.29, "RPBE": -0.43, "rev-vdW-DF2": -0.92, "HSE06": -1.0}}], "taking_off_an_atom": {"about": "The energy to take one atom of the surface into the gas, alone or with ligands from within 5 Å. PET-MAD-S ranked up to 12 unlike atoms that have enough within that reach, mostly with only their own and the nearest others, and DFT relaxed what the easiest of those left behind. That had no further search, so each value is an upper bound on its reaction's energy in this cell. A lone atom was taken from a modified site. Bonds and moves are net changes, since a like atom can drop into the hole. Only these products were tried.", "from_this_surface": [{"leaves_as": "InF₃(g)", "its_unpaired_electrons_in_r²SCAN+rVV10": 0, "energy_eV": {"r²SCAN+rVV10": 5.96, "RPBE": 3.35, "rev-vdW-DF2": 4.96, "HSE06": 4.7}, "methods_on_the_sign": "they agree", "bonds_cut": {"In–F": 5, "In–O": 5}, "net_bonds_gained_by_the_rest": {"In–O": 2}, "its_ligands": "It had 1 of its 3 ligands, and took 2 from other atoms.", "atoms_tried": 12, "largest_move_of_the_rest_Å": 1.86}, {"leaves_as": "H₂O(g)", "its_unpaired_electrons_in_r²SCAN+rVV10": 0, "energy_eV": {"r²SCAN+rVV10": 1.44, "RPBE": 0.82, "rev-vdW-DF2": 1.23, "HSE06": 1.23}, "methods_on_the_sign": "they agree", "bonds_cut": {"In–O": 2, "O–H": 1}, "net_bonds_gained_by_the_rest": {"In–O": 1}, "its_ligands": "It had 1 of its 2 ligands, and took 1 from other atoms.", "atoms_tried": 5, "largest_move_of_the_rest_Å": 2.75, "with_the_rest_in_its_lowest_known_form": {"about": "Another calculation reached a lower structure of the remaining atoms, as the surface with O replaced by 2 F (1 in the cell). Getting there from this one may take several hops, which weren't calculated.", "energy_eV": {"r²SCAN+rVV10": 0.99, "RPBE": 0.13, "rev-vdW-DF2": 0.7, "HSE06": 0.69}}}]}, "the_modified_layer": {"about": "All in r²SCAN+rVV10, as means over each group. For the surface's own atoms, two numbers are the values before and after the modification. Bonds are judged by distance. A back bond joins two of the starting surface's atoms, other than H and terminal groups, and counts as broken once it's 25% longer or another atom has gone into it. ICOHP (more negative for a stronger covalent bond, and not a bond energy) and the bond order ICOBI come from our DFT code's own, still provisional projection, and compare only between bonds of the same elements. Bader's charges are left out where their basins are in doubt. Löwdin's depend on the projection, and show only trends.", "added_atoms": [{"atoms": "1 F, bonded to 1 In", "height_over_those_Å": 1.83, "Bader_charge_e": -0.75, "Löwdin_charge_e": -0.53, "F–In": {"length_Å": 2.024, "ICOHP_eV": -4.68, "ICOBI": 0.47}}, {"atoms": "1 F, bonded to 3 In", "height_over_those_Å": -0.22, "Bader_charge_e": -0.8, "Löwdin_charge_e": -0.48, "F–In": {"length_Å": 2.275, "range_Å": [2.18, 2.46], "ICOHP_eV": -2.4, "ICOBI": 0.22}}, {"atoms": "2 H, bonded to 1 O", "height_over_those_Å": 0.73, "Bader_charge_e": 0.62, "Löwdin_charge_e": 0.41, "H–O": {"length_Å": 0.98, "ICOHP_eV": -9.21, "ICOBI": 0.75}}], "lowest_and_highest_added_atom_over_the_starting_top_Å": [-1.58, 1.03], "mean_distance_to_the_nearest_like_added_atom_Å": {"H": 3.73, "F": 3.07}, "the_surface's_atoms": [{"atoms": "2 In, bonded to 1 F of the added atoms", "rise_Å": -0.03, "Bader_charge_e": [1.93, 2.0], "change_of_Löwdin_charge_e": 0.05, "back_bonds_an_atom": {"before": 5.5, "kept": 5.0, "broken": 0.5}, "kept_back_bonds": {"to": "F, O", "length_Å": [2.209, 2.184], "ICOHP_eV": [-3.4, -3.48], "ICOBI": [0.424, 0.421]}}, {"atoms": "1 In, bonded to 2 F of the added atoms", "rise_Å": 0.01, "Bader_charge_e": [1.99, 2.02], "change_of_Löwdin_charge_e": 0.03, "back_bonds_an_atom": {"before": 6.0, "kept": 4.0, "broken": 2.0}, "kept_back_bonds": {"to": "O", "length_Å": [2.203, 2.176], "ICOHP_eV": [-3.33, -3.53], "ICOBI": [0.402, 0.423]}}, {"atoms": "2 O, bonded to 1 H of the added atoms", "rise_Å": 0.56, "Bader_charge_e": [-1.25, -1.27], "change_of_Löwdin_charge_e": 0.04, "back_bonds_an_atom": {"before": 3.0, "kept": 2.0, "broken": 1.0}, "kept_back_bonds": {"to": "In", "length_Å": [2.134, 2.154], "ICOHP_eV": [-4.27, -3.86], "ICOBI": [0.556, 0.463]}}], "broken_back_bonds_in_the_cell": 4}, "levels_eV": {"about": "The edges are the highest filled and lowest empty levels on the mesh, from the vacuum over the top face. The whole slab's are often states of its untreated back, so the upper half's take only levels with a third or more of their weight above about the starting slab's middle, and can jump by 1 eV or more as a level crosses that share. They are a thin slab's, which may be surface states, and aren't the bulk's ionisation energy or electron affinity.", "edges": {"r²SCAN+rVV10": {"before": {"whole_slab": [-7.25, -5.48], "upper_half": [-7.25, -5.48]}, "after": {"whole_slab": [-7.2, -5.38], "upper_half": [-7.22, -5.38]}}, "HSE06": {"before": {"whole_slab": [-7.94, -5.2], "upper_half": [-7.94, -5.2]}, "after": {"whole_slab": [-7.9, -5.12], "upper_half": [-7.91, -5.12]}}}, "rise_of_the_vacuum_level_over_the_held_atoms'_potential": {"r²SCAN+rVV10": -0.03, "RPBE": -0.03, "rev-vdW-DF2": -0.05, "HSE06": -0.02}}, "other_structures": {"others_that_r²SCAN+rVV10_relaxed_to_within_0.01_to_0.2_eV_a_cell": 9, "some_with_other_sites_or_bonds (which needn't be the next lowest)": [{"r²SCAN+rVV10_energy_above_this_one_eV_a_cell": 0.03, "added_atoms": "1 F bonded to 1 H and 1 In; 1 F bonded to 3 In; 1 H bonded to 1 O; 1 H bonded to 2 F. Broken bonds of the surface's own: 1."}, {"r²SCAN+rVV10_energy_above_this_one_eV_a_cell": 0.07, "added_atoms": "2 H bonded to 1 O; 1 F bonded to 1 In; 1 F bonded to 3 In. Broken bonds of the surface's own: 0."}]}, "structure": {"about": "Relaxed in r²SCAN+rVV10, in Cartesian Å, and without its 55 deepest atoms.", "cell": [[14.324, 0.0, 0.0], [-7.162, 12.405, 0.0], [0.0, 0.0, 28.0]], "added": ["H 7.65 8.18 11.67", "F 4.09 5.82 11.16", "H 5.48 5.28 10.80", "F 5.73 7.35 9.06"], "others": ["O 7.64 8.15 10.71", "F -3.53 8.97 10.60", "F 1.25 4.76 10.52", "F 2.00 11.62 10.50", "F -5.54 11.44 10.36", "F 5.46 11.45 10.30", "O 6.21 4.82 10.30", "F 0.04 1.85 10.29", "O 10.93 2.20 9.98", "O 3.62 1.88 9.97", "O 7.08 2.01 9.91", "O 3.62 8.49 9.90", "O 9.21 4.96 9.85", "O -1.86 4.92 9.75", "O -1.86 11.63 9.74", "In -5.38 9.36 9.55", "In 5.29 3.09 9.52", "In 7.57 6.25 9.49", "In 8.98 2.88 9.46", "In 1.90 3.00 9.44", "In 10.84 0.17 9.40", "In 3.47 6.41 9.33", "In 0.10 12.37 9.29", "In -3.48 6.15 9.19", "In 7.18 12.33 9.16", "In -1.94 9.62 9.09", "In -0.15 5.88 9.08", "In -1.63 2.95 9.07", "In -3.67 12.39 9.04", "In 1.99 9.31 9.02", "In 5.22 9.47 9.00", "O -1.83 7.53 8.83", "O 0.20 10.23 8.81", "O 1.50 7.10 8.81", "O 3.47 4.31 8.74", "O 9.18 7.49 8.60", "O 9.09 0.82 8.48", "O 7.15 10.28 8.45", "O -3.95 10.30 8.38", "O 3.59 10.76 8.36", "O 0.32 3.80 8.33", "O 1.65 0.93 8.28", "O 12.69 0.88 8.27", "O 5.57 3.08 7.43", "O 7.14 6.00 7.41", "O 8.87 3.30 7.38", "O 3.76 6.50 7.15", "O 6.84 0.07 7.11", "O 10.86 5.90 7.07", "O 12.38 3.36 6.92", "O 3.90 0.00 6.87", "O 5.15 9.07 6.86", "O -0.27 6.23 6.83", "O -1.65 9.52 6.83", "O 1.84 9.08 6.80", "In 3.81 4.28 6.60", "In 8.94 6.98 6.51", "In -2.01 7.40 6.49", "In 1.76 6.97 6.48", "In 0.20 10.50 6.47", "In 8.73 1.20 6.47", "In 7.17 4.14 6.36", "In -3.57 10.34 6.27", "In -0.01 4.15 6.26", "In 3.53 10.35 6.25", "In 5.62 7.06 6.25", "In 5.40 1.34 6.20", "In 10.48 4.01 6.19", "In 6.88 10.17 6.16", "In 2.05 0.89 6.14", "In 12.54 1.34 6.13"]}, "run_times": ["r²SCAN+rVV10 relaxation of the starting surface in our DFT code, with other functionals' single points (126 atoms): 1,311 s on 16 vCPUs (AMD EPYC).", "r²SCAN+rVV10 relaxations of a gas in our DFT code, with other functionals' single points, 3 runs (2 to 4 atoms): 164 to 1,851 s each on 8 vCPUs (AMD EPYC, Intel Xeon).", "relaxations with the treatment undone, on the learned potential PET-MAD-S (1.6): 42 s on 16 vCPUs (Intel Xeon).", "HSE06 single points in our DFT code, from r²SCAN+rVV10's states (126 atoms): 50 s on one H200.", "basin hopping on the learned potentials PET-MAD-XS and PET-MAD-S (1.6), 2 runs (130 atoms): 1,524 to 1,787 s each on 16 vCPUs (AMD EPYC).", "random changes to structures, with no calculation: 9 s on 4 vCPUs (AMD EPYC).", "relaxations with a learned potential, and not DFT (130 atoms): 36 s on one shared H100.", "r²SCAN+rVV10 relaxations of a coverage's candidates in our DFT code, with other functionals' single points (130 atoms): 9,277 s on 16 vCPUs (Intel Xeon).", "r²SCAN+rVV10 relaxations of the surfaces that products leave behind, in our DFT code, with other functionals' single points (126 atoms): 2,253 s on 16 vCPUs (AMD EPYC).", "HSE06 single points in our DFT code, from r²SCAN+rVV10's states (127 atoms): 3,193 s on 32 vCPUs (AMD EPYC)."]}